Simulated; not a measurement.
{"material": "amorphous SiO₂/largely crystalline HfO₂ with an oxide layer of Sc", "family": "dipole layers between amorphous silica and largely crystalline hafnia", "design": {"dopant": "Sc", "codopant": null, "share": 50}, "added_cations_1e14_per_cm2": {"Sc": 7.26}, "method": "Learned potentials made this structure. NEP89 quenched the two films, and PET-MAD relaxed them, and then, with every mass set to 25 u, melted the middle of the stack at 5000 K, held it at 3200 K for 4.5 ps, cooled it to 1400 K in 9 ps and then to 100 K, and relaxed it. r²SCAN at 500 eV (PAW, Γ point, dipole correction) then relaxed it for up to 12 steps, towards 0.12 eV/Å. Atoms tagged 0 stayed where the potentials put them, and those tagged 2 moved as one body. The undoped stacks' and crystalline oxides' values were calculated beforehand in the DFT code, with the same PAW files. A threshold shift is the vacuum step of a blank, which is the same stack with a layer of HfO₂, less this stack's.", "check_against_measurements": "This method missed its check: for six elements, differences between mean shifts were 0.32 V off, where 0.25 was allowed and predicting no change gives 0.44. That supports a large change's direction, and not its size. The other quantities are unchecked. Measured with Sc alone, in other stacks: −0.05 V for a whole film of its oxide, with fixed charge taken out (Adachi et al., ECS Transactions 11(4), 157, 2007).", "limits": "There is no silicon channel, gate metal or fixed charge, and the layer was put at the interface by hand. The potentials have no explicit long-range electrostatics. PET-MAD's energies favour large dipoles more than r²SCAN's do, so it probably exaggerates differences between layers. The slab's free faces can set its gap. The melt's height is fixed by an assumed volume for each oxide, which the added thickness mostly repeats.", "note": "This is one small glass. Its step scatters from glass to glass by 0.6 to 1.2 V, depending on the layer, so only the mean of many is a prediction. A state's shares are as the DFT code divides it among the atoms, and another division would give other shares.", "zero_of_the_shifts": "The blank only adds HfO₂ to HfO₂, which should shift nothing, yet its vacuum step lies 0.26 ± 0.05 V from that of the stack with no layer, for an unknown cause. So the zero of these shifts is unsure by about that much, and those from the blank were mostly more negative than the measured ones. This layer's mean shift is negative from the blank and positive from the stack with no layer, so the calculation doesn't show which way it moves a threshold.", "threshold_shift_of_all_cells_V": {"mean": -0.062, "standard_error": 0.065, "cells": 127, "mean_from_the_stack_with_no_layer": 0.209}, "r2SCAN": {"vacuum_step_hafnia_less_silica_eV": -1.91, "slab_gap_eV": 4.126, "highest_filled_state_shares": {"O": 0.96, "Si": 0.03, "Hf": 0.0, "Sc": 0.01}, "lowest_empty_state_shares": {"O": 0.38, "Si": 0.0, "Hf": 0.59, "Sc": 0.02}, "threshold_shift_V": 0.081, "largest_force_left_eV_per_angstrom": 1.202, "dopants": {"Sc": {"effective_coordination_number": 4.93, "oxygen_bond_angstrom": 2.07, "share_of_its_oxygens_on_Si": 0.31, "share_of_its_oxygens_on_Hf": 0.79}}, "Si_O_Si_bridges": 42, "oxygens_on_one_Si": 12, "O_O_bonds": 0}, "structure_from_the_learned_potentials": {"cell_angstrom": [10.5, 10.5, 29.0], "elements": "O O Si O O Si O O O O Si Si O Si O O Si Si Si O Si O O O Si Si O O O O Si Si O O O O Si O O O O O Si O Si Si O Si O O O O Si O O O O O O O O Si O Si Si Si O O Si O O O O O Hf O O O O O O Hf Hf Hf Hf O Hf Hf O O O O O O O Hf O Hf O O O O O O Hf O Hf Hf O O Hf O Hf O O O O O Hf Hf Hf O O Hf O O O Hf O O O Hf Hf O O Hf O O O O Hf Hf O O Sc O O Sc O Sc O O Sc O Sc O O Sc Sc O O Sc O O", "tags": "10011100110111100111001010010100011010000001010000110001011001111111010121122121211112211111222221211221122211222122111111112222111221221211222211111111111111111111", "positions_angstrom": [[1.73, 2.456, 15.269], [4.109, 6.675, 7.564], [1.584, 4.051, 8.088], [6.021, 9.712, 16.072], [7.057, 7.673, 13.353], [2.989, 3.515, 10.7], [2.352, 7.379, 5.811], [8.678, 5.124, 7.705], [3.331, 1.964, 10.258], [8.997, 3.677, 9.814], [1.629, 8.667, 6.532], [8.458, 7.835, 14.184], [9.603, 7.423, 13.069], [1.318, 9.171, 9.638], [0.724, 1.37, 12.021], [1.655, 8.47, 8.158], [7.398, 9.168, 8.621], [4.542, 5.471, 14.53], [6.095, 9.602, 11.103], [4.336, 4.406, 10.656], [3.836, 0.393, 6.389], [2.869, 3.189, 7.62], [1.423, 8.361, 13.379], [0.127, 3.354, 7.923], [6.029, 6.959, 12.331], [7.943, 5.652, 6.341], [7.91, 9.407, 5.521], [6.125, 10.19, 12.598], [6.96, 10.434, 7.7], [0.855, 8.1, 10.813], [5.672, 6.67, 7.984], [6.789, 10.482, 6.08], [5.194, 10.15, 5.839], [0.199, 10.381, 9.748], [2.971, 5.766, 14.87], [5.534, 3.272, 6.746], [0.193, 8.382, 12.317], [0.074, 8.82, 6.044], [6.182, 8.06, 8.68], [6.534, 6.389, 6.653], [7.602, 4.289, 5.468], [2.514, 9.981, 6.138], [3.943, 3.288, 6.39], [2.724, 9.89, 10.006], [9.007, 8.393, 6.246], [10.133, 0.532, 11.181], [3.984, 0.674, 7.995], [2.973, 6.073, 6.558], [8.116, 2.613, 7.371], [3.692, 1.853, 5.636], [2.533, 3.515, 12.24], [1.878, 4.161, 9.697], [9.042, 3.619, 8.219], [3.614, 4.779, 5.736], [7.008, 1.477, 5.435], [6.57, 5.7, 11.477], [8.846, 6.849, 5.694], [4.897, 3.919, 14.133], [8.577, 9.307, 14.89], [8.65, 8.45, 7.845], [5.913, 5.393, 8.952], [3.774, 0.557, 9.6], [5.481, 8.094, 11.316], [8.247, 2.916, 11.033], [5.828, 2.936, 15.072], [5.895, 4.661, 10.413], [9.843, 9.748, 12.143], [5.171, 0.075, 10.218], [7.038, 2.917, 6.205], [7.493, 9.509, 10.208], [1.665, 5.462, 7.31], [6.384, 1.467, 14.624], [0.462, 6.019, 23.558], [0.98, 4.079, 17.764], [2.361, 4.161, 19.462], [8.102, 7.76, 21.55], [5.382, 0.765, 21.745], [9.067, 5.966, 19.869], [8.146, 2.509, 23.504], [6.747, 9.394, 19.307], [0.457, 2.519, 23.563], [2.465, 0.817, 19.458], [2.823, 7.842, 19.49], [0.004, 5.947, 17.99], [8.11, 7.875, 19.418], [0.455, 9.522, 23.565], [6.854, 4.26, 23.131], [4.922, 5.992, 17.992], [3.951, 9.553, 19.912], [1.078, 1.006, 17.753], [4.001, 7.825, 17.845], [6.301, 4.363, 18.205], [8.102, 4.258, 21.546], [8.146, 9.506, 23.51], [5.381, 4.265, 21.741], [1.604, 7.77, 23.136], [0.132, 0.767, 21.747], [2.178, 7.826, 15.084], [2.852, 7.776, 21.549], [1.199, 6.614, 16.569], [3.922, 2.467, 19.876], [8.102, 0.757, 21.551], [5.381, 7.768, 21.743], [1.427, 2.478, 19.841], [5.212, 2.573, 18.298], [0.13, 7.77, 21.749], [4.266, 2.516, 22.03], [6.853, 7.761, 23.134], [8.985, 0.312, 17.68], [6.7, 2.476, 19.825], [1.602, 0.77, 23.139], [8.151, 6.004, 23.504], [9.517, 2.514, 22.033], [6.463, 0.992, 17.856], [5.705, 2.513, 23.558], [2.898, 9.521, 23.509], [10.391, 4.551, 15.082], [4.881, 2.671, 16.336], [7.93, 4.096, 19.44], [0.112, 9.603, 17.743], [5.127, 10.125, 14.307], [1.408, 9.452, 16.18], [9.188, 1.949, 15.767], [7.816, 0.702, 19.394], [2.853, 4.268, 21.545], [2.903, 6.02, 23.5], [2.9, 2.523, 23.507], [9.519, 6.014, 22.032], [9.577, 7.821, 17.97], [8.913, 4.582, 17.663], [3.686, 4.324, 17.975], [9.515, 9.517, 22.036], [6.851, 0.76, 23.136], [9.257, 9.578, 19.919], [5.709, 6.014, 23.555], [4.27, 6.017, 22.027], [4.094, 6.122, 19.898], [0.131, 4.265, 21.747], [6.807, 6.831, 18.206], [1.463, 6.131, 19.402], [1.607, 4.268, 23.134], [4.265, 9.517, 22.034], [5.704, 9.513, 23.562], [2.852, 0.774, 21.552], [7.81, 0.362, 15.869], [3.907, 8.616, 14.846], [6.677, 3.238, 10.606], [2.1, 1.969, 13.248], [3.478, 0.752, 14.298], [8.988, 3.429, 14.401], [4.84, 6.408, 13.272], [7.18, 3.852, 15.337], [1.629, 4.461, 15.763], [8.423, 6.707, 15.354], [7.443, 5.529, 16.451], [9.179, 2.484, 19.456], [8.76, 1.364, 10.9], [5.247, 9.694, 17.937], [2.503, 0.846, 16.127], [5.356, 5.851, 15.939], [3.738, 0.748, 17.828], [10.117, 2.445, 17.486], [1.468, 9.366, 19.209], [8.59, 3.417, 12.505]]}, "structure_after_r2SCAN": {"cell_angstrom": [10.5, 10.5, 29.0], "elements": "O O Si O O Si O O O O Si Si O Si O O Si Si Si O Si O O O Si Si O O O O Si Si O O O O Si O O O O O Si O Si Si O Si O O O O Si O O O O O O O O Si O Si Si Si O O Si O O O O O Hf O O O O O O Hf Hf Hf Hf O Hf Hf O O O O O O O Hf O Hf O O O O O O Hf O Hf Hf O O Hf O Hf O O O O O Hf Hf Hf O O Hf O O O Hf O O O Hf Hf O O Hf O O O O Hf Hf O O Sc O O Sc O Sc O O Sc O Sc O O Sc Sc O O Sc O O", "tags": "10011100110111100111001010010100011010000001010000110001011001111111010121122121211112211111222221211221122211222122111111112222111221221211222211111111111111111111", "positions_angstrom": [[1.544, 2.327, 14.843], [4.109, 6.675, 7.564], [1.584, 4.051, 8.088], [6.053, 9.586, 15.532], [7.08, 7.537, 13.358], [2.953, 3.597, 10.673], [2.352, 7.379, 5.811], [8.678, 5.124, 7.705], [3.297, 2.016, 10.295], [8.978, 3.63, 9.811], [1.629, 8.667, 6.532], [8.507, 7.691, 14.145], [9.648, 7.403, 13.007], [1.238, 9.19, 9.573], [0.579, 1.457, 11.659], [1.655, 8.47, 8.158], [7.398, 9.168, 8.621], [4.261, 5.409, 14.111], [6.119, 9.623, 11.034], [4.306, 4.457, 10.642], [3.836, 0.393, 6.389], [2.869, 3.189, 7.62], [1.554, 8.28, 13.127], [0.127, 3.354, 7.923], [6.009, 6.984, 12.284], [7.943, 5.652, 6.341], [7.91, 9.407, 5.521], [6.329, 10.147, 12.528], [6.96, 10.434, 7.7], [0.785, 8.076, 10.689], [5.672, 6.67, 7.984], [6.789, 10.482, 6.08], [5.194, 10.15, 5.839], [0.016, 10.299, 9.604], [2.707, 5.672, 14.495], [5.534, 3.272, 6.746], [0.216, 8.361, 12.21], [0.074, 8.82, 6.044], [6.182, 8.06, 8.68], [6.534, 6.389, 6.653], [7.602, 4.289, 5.468], [2.514, 9.981, 6.138], [3.943, 3.288, 6.39], [2.586, 10.002, 9.984], [9.007, 8.393, 6.246], [9.987, 0.487, 11.025], [3.984, 0.674, 7.995], [2.973, 6.073, 6.558], [8.116, 2.613, 7.371], [3.692, 1.853, 5.636], [2.389, 3.698, 12.163], [1.861, 4.228, 9.667], [9.042, 3.619, 8.219], [3.614, 4.779, 5.736], [7.008, 1.477, 5.435], [6.528, 5.693, 11.491], [8.846, 6.849, 5.694], [4.736, 3.931, 13.617], [8.737, 9.088, 14.99], [8.65, 8.45, 7.845], [5.913, 5.393, 8.952], [3.716, 0.602, 9.596], [5.508, 8.126, 11.277], [8.198, 2.88, 11.016], [5.611, 2.985, 14.642], [5.868, 4.668, 10.406], [9.873, 9.744, 12.099], [5.088, 0.08, 10.266], [7.038, 2.917, 6.205], [7.519, 9.519, 10.181], [1.665, 5.462, 7.31], [6.149, 1.494, 14.29], [-0.156, 5.822, 23.032], [0.522, 3.886, 17.315], [1.827, 4.01, 18.954], [7.485, 7.564, 21.024], [4.764, 0.568, 21.219], [8.367, 5.771, 19.43], [7.529, 2.312, 22.978], [6.216, 9.192, 18.685], [-0.161, 2.322, 23.037], [1.987, 0.551, 18.881], [2.159, 7.591, 18.918], [-0.414, 5.764, 16.947], [7.647, 7.677, 18.909], [-0.163, 9.325, 23.039], [6.237, 4.063, 22.605], [4.423, 5.816, 17.582], [3.328, 9.367, 19.392], [0.728, 0.722, 17.132], [3.485, 7.627, 17.361], [5.761, 4.238, 17.83], [7.485, 4.061, 21.02], [7.529, 9.308, 22.984], [4.764, 4.068, 21.215], [0.987, 7.574, 22.61], [-0.486, 0.57, 21.221], [2.197, 7.822, 14.897], [2.235, 7.579, 21.023], [1.082, 6.851, 16.29], [3.372, 2.332, 19.322], [7.485, 0.56, 21.025], [4.764, 7.571, 21.217], [0.874, 2.234, 19.177], [4.772, 2.334, 17.818], [-0.488, 7.573, 21.223], [3.649, 2.319, 21.504], [6.235, 7.564, 22.608], [8.61, 0.187, 17.245], [6.194, 2.267, 19.299], [0.985, 0.573, 22.613], [7.534, 5.808, 22.978], [8.9, 2.317, 21.507], [6.008, 0.826, 17.305], [5.088, 2.316, 23.032], [2.28, 9.324, 22.983], [10.493, 4.696, 15.045], [4.607, 2.768, 15.866], [7.448, 3.936, 18.932], [-0.373, 9.326, 16.955], [5.026, 10.267, 13.989], [1.033, 9.347, 15.521], [8.98, 1.996, 15.476], [7.29, 0.468, 18.881], [2.236, 4.071, 21.019], [2.285, 5.823, 22.974], [2.282, 2.326, 22.981], [8.902, 5.817, 21.506], [9.166, 7.595, 17.536], [8.401, 4.411, 17.146], [3.067, 4.252, 17.323], [8.898, 9.32, 21.51], [6.234, 0.563, 22.61], [8.655, 9.389, 19.45], [5.092, 5.817, 23.029], [3.652, 5.82, 21.501], [3.503, 5.87, 19.392], [-0.486, 4.068, 21.221], [6.292, 6.729, 17.666], [0.898, 5.911, 18.792], [0.99, 4.07, 22.608], [3.648, 9.32, 21.508], [5.087, 9.316, 23.036], [2.235, 0.577, 21.026], [7.701, 0.357, 15.412], [3.632, 9.147, 15.133], [6.638, 3.252, 10.606], [1.964, 1.98, 12.868], [3.334, 0.784, 13.756], [8.931, 3.63, 14.358], [4.648, 6.586, 13.084], [6.957, 3.892, 14.844], [1.76, 4.11, 15.589], [8.489, 6.46, 15.244], [6.985, 5.494, 16.099], [8.682, 2.294, 19.106], [8.586, 1.3, 10.855], [4.807, 9.452, 17.22], [2.253, 0.5, 15.565], [5.006, 5.748, 15.535], [3.381, 0.626, 17.299], [9.86, 2.176, 17.372], [0.9, 9.131, 18.551], [8.562, 3.35, 12.49]]}, "run_times": ["melt and quench of 2 cells with the learned potential PET-MAD, 64 runs (164 atoms): 3,988 to 5,623 s each on 4 vCPUs (AMD EPYC).", "r²SCAN relaxation, 127 runs (164 atoms): 100 to 1,087 s each on 16 vCPUs (AMD EPYC, Intel Xeon).", "HSE06 single point, 4 runs (164 atoms): 388 to 533 s each on 16 vCPUs (AMD EPYC)."]}